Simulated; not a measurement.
{"material": "Ni(111) on Pd-ended PdCoO₂(0001) (delafossite structure)", "family": "metal films on metallic oxides", "design": {"metal": "Ni(111)", "substrate": "PdCoO2(0001):Pd"}, "interface": "Ni(111) on Pd-ended PdCoO₂(0001) (delafossite structure)", "metal_structure": "fcc", "model": "A clean film on a clean face, at 0 K. It is strained to a common cell with at least six of its atoms to a layer, and never to a smaller one or a multiple of that, even where the two lattices match, so it usually meets the face at many different sites. The work of adhesion is the work to part them, or twice the metal's surface energy if that is less. The contact angle follows from it by the Young–Dupré equation.", "method": "r²SCAN+rVV10 with PAW at 450 eV, in the DFT code. The learned potential PET-MAD searched for the face's reconstruction and the film's placing, and DFT relaxed the lowest that it found, with the ceramic's lower half held and the film's outer layers rigid. There is no dipole correction. Each material's crystal and surface energy, and an insulator's band edges, were calculated once beforehand, and aren't among this design's timed runs.", "check_against_measurements": {"summary": "No measurement of wetting was found for these crystals, so the values are unchecked. On insulating oxides and halides, the same method's changes were 0.73 J/m² off, against 0.84 for predicting none.", "properties": {}}, "warnings": ["This face's ending names its highest atoms, or an ionic crystal's highest cation, which needn't make up its whole outer plane.", "The pair was screened for reactions by a potential with no spin, which can miss this metal's."], "caution": "Some of these results are doubtful; see the notes after them.", "work_of_adhesion_J_per_m2": 4.32, "work_to_part_J_per_m2": 4.32, "work_to_part_before_sides_relax_J_per_m2": 4.46, "work_to_part_by_PET_MAD_J_per_m2": 3.94, "given_back_as_sides_relax_J_per_m2": {"film": 0.08, "ceramic": 0.06}, "contact_angle_degrees": 42, "metal_surface_energy_J_per_m2": 2.47, "ceramic_surface_energy_mean_of_both_faces_J_per_m2": 2.5, "first_layer_above_highest_ceramic_atom_angstrom": 2.16, "first_layer_to_nearest_ceramic_atom": {"Ni–Pd": {"least_angstrom": 2.34, "mean_angstrom": 2.47, "film_atoms": 9, "film_atoms_near_the_least": 9, "near_means_within_angstrom": 0.35}, "Ni–O": {"least_angstrom": 4.39, "mean_angstrom": 4.42, "film_atoms": 9, "film_atoms_near_the_least": 9, "near_means_within_angstrom": 0.35}, "Ni–Co": {"least_angstrom": 5.18, "mean_angstrom": 5.34, "film_atoms": 9, "film_atoms_near_the_least": 8, "near_means_within_angstrom": 0.35}}, "in_the_top_angstrom_of_a_cell_of_the_bare_face": "1 Pd", "area_angstrom2": 48.0, "film_principal_strains": [0.0124, 0.0124], "angle_as_laid_between_film_shortest_in_plane_bond_and_face_shortest_repeat_degrees": 19.1, "k_mesh": [4, 4, 1], "crystals": ["PdCoO₂ is indexed in R-3m, with a = 2.814 Å, c = 17.721 Å, as DFT relaxed it. It started from the Materials Project's entry mp-18919, which PET-MAD relaxed first."], "structure_relaxed_by_PET_MAD": {"cell_angstrom": [[-7.034, 2.437, 0.0], [-5.627, -4.873, 0.0], [0.0, 0.0, 28.998]], "elements": ["Pd", "Pd", "Pd", "Pd", "Pd", "Pd", "Pd", "O", "O", "O", "O", "O", "O", "O", "Co", "Co", "Co", "Co", "Co", "Co", "Co", "O", "O", "O", "O", "O", "O", "O", "Pd", "Pd", "Pd", "Pd", "Pd", "Pd", "Pd", "O", "O", "O", "O", "O", "O", "O", "Co", "Co", "Co", "Co", "Co", "Co", "Co", "O", "O", "O", "O", "O", "O", "O", "Ni", "Ni", "Ni", "Ni", "Ni", "Ni", "Ni", "Ni", "Ni", "Ni", "Ni", "Ni", "Ni", "Ni", "Ni", "Ni", "Ni", "Ni", "Ni", "Ni", "Ni", "Ni", "Ni", "Ni", "Ni", "Ni", "Ni", "Ni", "Ni", "Ni", "Ni", "Ni", "Ni", "Ni", "Ni", "Ni"], "positions_angstrom": [[-8.482, -3.281, 15.362], [-6.99, -0.786, 15.366], [-5.689, -3.228, 15.37], [-4.215, -0.862, 15.368], [-9.82, -0.838, 15.358], [-1.416, -0.831, 15.329], [-5.634, 1.675, 15.362], [-8.449, -3.251, 13.269], [-7.032, -0.807, 13.271], [-5.636, -3.244, 13.273], [-4.223, -0.815, 13.272], [-9.846, -0.813, 13.268], [-1.411, -0.813, 13.258], [-5.631, 1.635, 13.27], [-9.853, -2.435, 12.316], [-8.443, 0.0, 12.315], [-7.039, -2.434, 12.32], [-5.631, 0.003, 12.32], [-4.226, -2.436, 12.32], [-2.82, 0.0, 12.315], [-7.039, 2.441, 12.316], [-4.226, 0.814, 11.356], [-8.443, -1.624, 11.356], [-7.04, -4.058, 11.356], [-5.631, -1.622, 11.359], [-11.258, -1.62, 11.356], [-2.818, -1.625, 11.356], [-7.035, 0.816, 11.356], [-4.22, 0.812, 9.357], [-8.441, -1.624, 9.357], [-7.034, -4.061, 9.357], [-5.627, -1.624, 9.357], [-11.255, -1.624, 9.357], [-2.814, -1.624, 9.357], [-7.034, 0.812, 9.357], [-4.215, 0.807, 7.378], [-8.435, -1.63, 7.378], [-7.028, -4.067, 7.378], [-5.622, -1.63, 7.378], [-11.249, -1.63, 7.378], [-2.808, -1.63, 7.378], [-7.028, 0.807, 7.378], [-8.434, -3.255, 6.389], [-7.027, -0.819, 6.389], [-5.62, -3.255, 6.389], [-4.214, -0.819, 6.389], [-9.841, -0.819, 6.389], [-1.4, -0.819, 6.389], [-5.62, 1.618, 6.389], [-9.841, -2.443, 5.5], [-8.434, -0.006, 5.5], [-7.027, -2.443, 5.5], [-5.62, -0.006, 5.5], [-4.213, -2.443, 5.5], [-2.807, -0.006, 5.5], [-7.027, 2.43, 5.5], [-13.989, -3.141, 17.659], [-12.075, -1.588, 17.56], [-15.9, -4.71, 17.542], [-11.698, -4.036, 17.576], [-9.783, -2.349, 17.469], [-13.606, -5.591, 17.566], [-16.322, -2.287, 17.534], [-14.404, -0.72, 17.541], [-18.231, -3.977, 17.473], [-15.421, -3.423, 19.546], [-13.522, -1.79, 19.554], [-17.293, -5.051, 19.515], [-13.065, -4.253, 19.559], [-11.178, -2.63, 19.521], [-14.96, -5.868, 19.516], [-17.745, -2.631, 19.518], [-15.872, -0.979, 19.508], [-19.623, -4.232, 19.516], [-16.815, -3.702, 21.496], [-14.939, -2.077, 21.496], [-13.063, -0.453, 21.496], [-14.47, -4.514, 21.496], [-12.594, -2.889, 21.496], [-10.718, -1.265, 21.496], [-12.125, -5.326, 21.496], [-10.249, -3.702, 21.496], [-8.374, -2.077, 21.496], [-14.001, -3.16, 23.498], [-12.125, -1.536, 23.498], [-15.877, -4.785, 23.498], [-11.656, -3.972, 23.498], [-9.78, -2.348, 23.498], [-13.532, -5.597, 23.498], [-16.346, -2.348, 23.498], [-14.47, -0.723, 23.498], [-18.222, -3.972, 23.498]]}, "structure_relaxed_by_DFT": {"cell_angstrom": [[-7.034, 2.437, 0.0], [-5.627, -4.873, 0.0], [0.0, 0.0, 28.998]], "elements": ["Pd", "Pd", "Pd", "Pd", "Pd", "Pd", "Pd", "O", "O", "O", "O", "O", "O", "O", "Co", "Co", "Co", "Co", "Co", "Co", "Co", "O", "O", "O", "O", "O", "O", "O", "Pd", "Pd", "Pd", "Pd", "Pd", "Pd", "Pd", "O", "O", "O", "O", "O", "O", "O", "Co", "Co", "Co", "Co", "Co", "Co", "Co", "O", "O", "O", "O", "O", "O", "O", "Ni", "Ni", "Ni", "Ni", "Ni", "Ni", "Ni", "Ni", "Ni", "Ni", "Ni", "Ni", "Ni", "Ni", "Ni", "Ni", "Ni", "Ni", "Ni", "Ni", "Ni", "Ni", "Ni", "Ni", "Ni", "Ni", "Ni", "Ni", "Ni", "Ni", "Ni", "Ni", "Ni", "Ni", "Ni", "Ni"], "positions_angstrom": [[-8.506, -3.28, 15.378], [-6.913, -0.729, 15.383], [-5.729, -3.171, 15.386], [-4.19, -0.894, 15.384], [-9.765, -0.843, 15.376], [-1.401, -0.814, 15.35], [-5.614, 1.756, 15.377], [-8.441, -3.244, 13.272], [-7.028, -0.797, 13.273], [-5.627, -3.238, 13.275], [-4.215, -0.804, 13.274], [-9.836, -0.8, 13.271], [-1.404, -0.802, 13.252], [-5.628, 1.644, 13.27], [-9.844, -2.426, 12.311], [-8.436, 0.011, 12.309], [-7.032, -2.426, 12.317], [-5.624, 0.012, 12.317], [-4.217, -2.427, 12.318], [-2.811, 0.009, 12.31], [-7.032, 2.449, 12.31], [-4.221, 0.822, 11.349], [-8.436, -1.618, 11.349], [-7.033, -4.049, 11.348], [-5.625, -1.614, 11.353], [-11.251, -1.612, 11.35], [-2.813, -1.617, 11.348], [-7.029, 0.823, 11.348], [-4.22, 0.812, 9.357], [-8.441, -1.624, 9.357], [-7.034, -4.061, 9.357], [-5.627, -1.624, 9.357], [-11.255, -1.624, 9.357], [-2.814, -1.624, 9.357], [-7.034, 0.812, 9.357], [-4.215, 0.807, 7.378], [-8.435, -1.63, 7.378], [-7.028, -4.067, 7.378], [-5.622, -1.63, 7.378], [-11.249, -1.63, 7.378], [-2.808, -1.63, 7.378], [-7.028, 0.807, 7.378], [-8.434, -3.255, 6.389], [-7.027, -0.819, 6.389], [-5.62, -3.255, 6.389], [-4.214, -0.819, 6.389], [-9.841, -0.819, 6.389], [-1.4, -0.819, 6.389], [-5.62, 1.618, 6.389], [-9.841, -2.443, 5.5], [-8.434, -0.006, 5.5], [-7.027, -2.443, 5.5], [-5.62, -0.006, 5.5], [-4.213, -2.443, 5.5], [-2.807, -0.006, 5.5], [-7.027, 2.43, 5.5], [-14.001, -3.16, 17.692], [-12.066, -1.629, 17.548], [-15.906, -4.703, 17.543], [-11.726, -4.066, 17.559], [-9.789, -2.367, 17.488], [-13.641, -5.607, 17.557], [-16.318, -2.279, 17.542], [-14.398, -0.75, 17.544], [-18.239, -3.998, 17.467], [-15.428, -3.424, 19.559], [-13.514, -1.794, 19.559], [-17.303, -5.063, 19.512], [-13.074, -4.27, 19.563], [-11.185, -2.663, 19.522], [-14.984, -5.869, 19.52], [-17.747, -2.644, 19.514], [-15.86, -0.98, 19.519], [-19.631, -4.232, 19.514], [-16.82, -3.704, 21.513], [-14.944, -2.08, 21.513], [-13.068, -0.455, 21.513], [-14.475, -4.517, 21.513], [-12.599, -2.892, 21.513], [-10.724, -1.268, 21.513], [-12.13, -5.329, 21.513], [-10.255, -3.704, 21.513], [-8.379, -2.08, 21.513], [-14.006, -3.163, 23.515], [-12.13, -1.538, 23.515], [-15.882, -4.787, 23.515], [-11.661, -3.975, 23.515], [-9.786, -2.351, 23.515], [-13.537, -5.6, 23.515], [-16.351, -2.351, 23.515], [-14.475, -0.726, 23.515], [-18.227, -3.975, 23.515]]}, "notes_on_the_results": {"known_limit": "There is no Hubbard U, and no spin unless the metal is a magnet, so the oxide's metal ions at the cut face may be poorly described. ", "warnings": ["Some of the ceramic's atoms have moments in the joined cell, so its bare slab was relaxed with spin too, from those moments. That lowered it by 0.37 J/m², with moments that ended at up to 0.53 μB. The work to part allows for this, though only roughly, since the two cells' moments needn't be arranged alike. The ceramic's surface energy doesn't."]}, "run_times": ["search of a film's placings with PET-MAD (92 atoms): 56 s on 16 vCPUs (AMD EPYC).", "r²SCAN+rVV10 relaxation of a slab, 6 runs (36 to 92 atoms): 70 to 828 s each on 16 vCPUs (AMD EPYC)."]}